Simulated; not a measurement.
{"formula": "C26H22CuN4O10", "space_group": "P-1", "property": "relaxed structure and formation energy", "method": {"name": "r²SCAN+rVV10", "program": "dft", "known_error": "On molecular and organic crystals with hydrogen in our tests, none with a Hubbard U, it put 14 formation energies 0.1 eV per atom below their measured enthalpies, and made volumes 5% too small, on average. Its competing phases and elements may have used one too. Put on one zero, their energies agreed within 0.13 meV per atom in nine of ten, but about one magnetic run in fifty ended in another state."}, "notes": ["The hull is built from a list of measured and predicted phases of these elements, in the same method. Most of those were relaxed by a learned potential and then loosely by DFT, which in a few left the potential's cell as it was.", "In our tests the cohesive energies of 22 transition metals missed by 0.4 eV per atom on average, and a compound carries its elements' errors in proportion.", "The formation energy leaves out zero-point energy, which matters with so much hydrogen.", "An organic compound can lie far above the hull and still keep, since its bonds change only over high barriers.", "The groups are judged by their atoms' distances, and leave out bonds to metals.", "A label such as N1 counts that element's sites, in the structure's order.", "The formation energy is relative to N₂ molecules, H₂ molecules, fcc Cu, graphite and O₂ molecules.", "Our list of phases has no other structure of this formula, so none was compared.", "r²SCAN binds monovalent Cu in oxides too weakly against divalent Cu and the metal, by about 0.1 eV for each Cu atom in our test against measurement. So it makes Cu₂O unstable against CuO and Cu, though the real one is stable.", "Without a U, the gap in r²SCAN+rVV10 of a compound with moments on an open d shell can be several times too narrow.", "r²SCAN+rVV10 can choose the wrong magnetic order, or give one to a crystal that really has none."], "caution": "Some of these results are doubtful; see the notes after them.", "values": {"formation_energy_eV_per_atom": -0.223, "energy_above_hull_meV_per_atom": 327, "cohesive_energy_eV_per_atom": 5.04, "band_gap_eV": 1.4, "gap_is_direct": false, "least_direct_gap_eV": 1.45, "density_g_per_cm3": 1.68, "volume_Å3_per_atom": 9.64, "magnetic_order": "ferromagnetic", "kind_of_order_is_decided_in_this_method": false, "net_moment_μB_per_formula_unit": 1.0, "covalent_groups_of_non_metals_per_formula_unit": {"C6H7NO": 2, "C7H4NO4": 2}, "dimensions_of_bonding": 1, "is_polar": false, "nearest_neighbours_Å": {"H–O": 1.0, "H–C": 1.08, "N–O": 1.23, "C–O": 1.25, "N–C": 1.34, "C–C": 1.38, "Cu–O": 1.99}, "neighbours": {"N1": "2 C at 1.34 Å (119° apart) and 1 Cu at 2.01 Å", "N2": "2 O at 1.23 Å (124° apart) and 1 C at 1.46 Å", "H1, H3, H4, H5, H6, H7, H8, H9, H10 and H11": "1 C at 1.08 to 1.10 Å", "H2": "1 O at 1.00 Å, facing 1 O at 1.62 Å (O–H···O 165°)", "Cu": "4 O (2 at 1.99 and 2 at 2.38 Å) and 2 N at 2.01 Å [CuO₄N₂ octahedron, uneven bonds, angles 85 to 95°]", "C1 and C7": "1 H at 1.08 Å, 1 N at 1.34 Å and 1 C at 1.39 Å (N–C–C 122 to 123°)", "C2": "2 O at 1.25 and 1.27 Å (127° apart) and 1 C at 1.51 Å", "C3, C4, C5, C10, C11 and C12": "1 H at 1.08 Å and 2 C at 1.38 to 1.40 Å (C–C–C 118 to 120°)", "C6": "2 H at 1.10 Å (107° apart), 1 O at 1.41 Å and 1 C at 1.50 Å (O–C–C 110°)", "C8": "2 C at 1.38 and 1.39 Å and 1 N at 1.46 Å", "C9 and C13": "3 C at 1.39 to 1.51 Å", "O1": "1 C at 1.25 Å", "O2": "1 H at 1.00 Å, 1 C at 1.41 Å and 1 Cu at 2.38 Å (C–O–Cu 122°)", "O3": "1 C at 1.27 Å and 1 Cu at 1.99 Å (C–O–Cu 127°)", "O4 and O5": "1 N at 1.23 Å"}, "lowest_mixture_of_other_formulas": [{"formula": "C", "share_of_atoms": 0.373}, {"formula": "(NH4)4(CO3)(HCO3)2·H2O", "space_group": "Fmm2", "share_of_atoms": 0.294, "formation_energy_eV_per_atom": -0.915, "structure_is_from": "the Materials Project"}, {"formula": "(NH4)2CO3·H2O", "space_group": "Pnma", "share_of_atoms": 0.27, "formation_energy_eV_per_atom": -0.855, "structure_is_from": "OQMD"}, {"formula": "H2O", "space_group": "R-3", "share_of_atoms": 0.048, "formation_energy_eV_per_atom": -1.067, "structure_is_from": "the Materials Project"}, {"formula": "Cu", "share_of_atoms": 0.016}], "energy_above_that_mixture_meV_per_atom": 327}, "structure": {"cell": {"a": 6.582, "b": 7.53, "c": 12.65, "alpha": 83.82, "beta": 79.23, "gamma": 81.84}, "sites": [["N", "2i", 0.1886, 0.8193, 0.0782], ["N", "2i", 0.3911, 0.3126, 0.5594], ["H", "2i", 0.0457, 0.2443, 0.7959], ["H", "2i", 0.0804, 0.252, 0.1048], ["H", "2i", 0.0794, 0.1677, 0.5089], ["H", "2i", 0.0937, 0.0081, 0.3435], ["H", "2i", 0.1452, 0.3975, 0.9108], ["H", "2i", 0.186, 0.5338, 0.3008], ["H", "2i", 0.2252, 0.4885, 0.0163], ["H", "2i", 0.2929, 0.7184, 0.6057], ["H", "2i", 0.4172, -0.0175, 0.2075], ["H", "2i", 0.4431, 0.8683, 0.9614], ["H", "2i", 0.4326, 0.5186, 0.7784], ["Cu", "1a", 0, 0, 0], ["C", "2i", 0.1182, 0.7267, 0.1716], ["C", "2i", 0.2293, 0.8651, 0.7958], ["C", "2i", 0.219, 0.1531, 0.4482], ["C", "2i", 0.2284, 0.0651, 0.3563], ["C", "2i", 0.2492, 0.6028, 0.2248], ["C", "2i", 0.2454, 0.3676, 0.9723], ["C", "2i", 0.3914, 0.7893, 0.0354], ["C", "2i", 0.3954, 0.2246, 0.4614], ["C", "2i", 0.418, 0.8696, 0.708], ["C", "2i", 0.4097, 0.0513, 0.2792], ["C", "2i", 0.4245, 0.7826, 0.6155], ["C", "2i", 0.4592, 0.5728, 0.1805], ["C", "2i", 0.4681, 0.3345, 0.9173], ["O", "2i", 0.116, 0.7452, 0.7966], ["O", "2i", 0.1936, 0.2174, 0.0438], ["O", "2i", 0.2053, 0.9836, 0.8631], ["O", "2i", 0.2233, 0.3419, 0.62], ["O", "2i", 0.4444, 0.6474, 0.4237]], "relaxed_in": "r²SCAN+rVV10", "before_relaxation": {"source": "a measured one from the Crystallography Open Database", "space_group": "P-1", "cell": {"a": 6.692, "b": 7.647, "c": 12.997, "alpha": 83.72, "beta": 77.11, "gamma": 80.69}, "sites": [["N", "2i", 0.1846, 0.8219, 0.0789], ["N", "2i", 0.4097, 0.311, 0.5608], ["H", "2i", 0.035, 0.243, 0.7996], ["H", "2i", 0.112, 0.246, 0.085], ["H", "2i", 0.116, 0.174, 0.5109], ["H", "2i", 0.12, 0.036, 0.3554], ["H", "2i", 0.17, 0.404, 0.9136], ["H", "2i", 0.177, 0.552, 0.2883], ["H", "2i", 0.231, 0.47, 0.0096], ["H", "2i", 0.303, 0.73, 0.61], ["H", "2i", 0.419, 0.014, 0.2206], ["H", "2i", 0.439, 0.858, 0.9742], ["H", "2i", 0.464, 0.5, 0.7831], ["Cu", "1a", 0, 0, 0], ["C", "2i", 0.1101, 0.733, 0.1712], ["C", "2i", 0.223, 0.8625, 0.7961], ["C", "2i", 0.232, 0.1638, 0.4546], ["C", "2i", 0.2358, 0.0825, 0.3638], ["C", "2i", 0.2363, 0.6113, 0.2243], ["C", "2i", 0.2499, 0.3687, 0.9688], ["C", "2i", 0.3891, 0.7894, 0.0376], ["C", "2i", 0.4085, 0.2279, 0.4637], ["C", "2i", 0.4121, 0.8621, 0.7067], ["C", "2i", 0.4144, 0.0673, 0.2835], ["C", "2i", 0.414, 0.7807, 0.6154], ["C", "2i", 0.4468, 0.5793, 0.181], ["C", "2i", 0.475, 0.3321, 0.9151], ["O", "2i", 0.1009, 0.7566, 0.7945], ["O", "2i", 0.1901, 0.2163, 0.0336], ["O", "2i", 0.2098, 0.9701, 0.8661], ["O", "2i", 0.2456, 0.3383, 0.6252], ["O", "2i", 0.4264, 0.6512, 0.4275]]}}, "measured": ["Measured at 100 K: a = 6.692 Å, b = 7.647 Å, c = 12.997 Å, α = 83.72°, β = 77.11° and γ = 80.69° (Acta Crystallographica E, 2005; COD 2205801). The relaxed volume is 4.8% smaller. In the measured cell, the relaxed fractional coordinates put every atom but H within 0.20 Å of its measured place, and every H within 0.37 Å. A measured place of H is often rough, above all where it was found with X-rays, which hardly see H and put it too near the atom that it is bonded to."], "notes_on_the_results": {"notes": ["DFT reaches this structure both by itself and after a learned potential has taken the relaxation's first steps. No distortion of lower symmetry was looked for, except any that an order of spins or orbitals brings, so the crystal may be unstable against one.", "The lowest orders that were compared lie within 1 meV per magnetic atom of each other, so in this method the crystal would order only below about 10 K, if at all, unless other pairs of spins couple more strongly.", "The strongest bonds, judged by their lengths, form chains, and the shortest contact between those is H–H at 2.37 Å. Between atoms other than H it is O–O at 2.89 Å.", "The magnetic order is undecided, since the lowest states are too close to rank with confidence.", "The band gap is indirect, from Γ to the zone-boundary point k = (0.5, 0, 0). Both edges of the gap belong to the minority spin. The least direct gap within one spin lies at the zone-boundary point k = (0.5, 0, 0). Here k is in the reciprocal axes of the conventional cell."]}, "run_times": {"relaxation_and_ground_state": ["The learned potential PET-MAD, first guess at the structure, which DFT may not use (63 atoms): 36 s on 4 vCPUs (Intel Xeon).", "r²SCAN+rVV10 single point, 17 runs: from 8 s (63 atoms, 12 k-points, light settings) to 29 s (126 atoms, 9 k-points, spin-polarised, light settings) on 16 vCPUs (AMD EPYC), summing to 5.4 min.", "r²SCAN+rVV10 relaxation, 5 runs (spin-polarised): from 27 s (63 atoms, 18 k-points, 2 steps) to 1.8 min (63 atoms, 18 k-points, 17 steps) on 16 vCPUs (AMD EPYC), summing to 5.6 min.", "r²SCAN+rVV10 single point with band energies, 2 runs (63 atoms, 72 k-points, spin-polarised): 71 s (bands at 14 k-points) and 2.0 min (bands at 104 k-points) on 16 vCPUs (AMD EPYC).", "Together these used 3.8 vCPU-hours."]}}